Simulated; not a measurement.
{"formula": "AgCu2PdF8", "space_group": "C2/m", "property": "phonon spectrum", "method": {"name": "harmonic phonons by finite displacements in r²SCAN", "program": "The DFT code for the forces and phonopy 4.13 for the interpolation, with our own scripts for the force constants and sums", "known_error": "In our tests on crystals that r²SCAN makes magnetic metals, the highest optical frequency at Γ, without any longitudinal shift, was typically 4% from the measured one and at worst 19% (12 crystals), but it gave a stable ferromagnet (hcp Co) a large imaginary mode in two programs."}, "notes": ["The force constants are from frozen waves at 6 distinct wavevectors, on a superlattice that is at least 9 Å across. The softest waves were calculated again with more k-points.", "The electrons are smeared by 0.15 eV, which weakens any anomaly that comes from the Fermi surface.", "The sums over the modes are given whether or not the crystal survives to each temperature, and leave out anharmonicity, thermal expansion, the electrons' part and the spins' part.", "The forces are those of its calculated ferrimagnetic order at 0 K.", "The k-points can move a metal's low modes far: in our tests a denser mesh raised one by half in one metal, and made a large imaginary one real in another.", "The spectrum is that of this magnetic state, and weak moments that the real metal lacks could hide an instability.", "An instability that the Fermi surface causes between the calculated wavevectors could be missed, as could a weak one to a uniform strain.", "The Debye temperature is that of a Debye spectrum with the same mean frequency, and can lie far from the usual one, which rests on the sound waves.", "A negative frequency is an imaginary one.", "Wavevectors q are in the reciprocal axes of the conventional cell.", "The remaining notes are on the crystal's structure and ground state.", "Without a U, r²SCAN can turn an insulating oxide or halide with moments into a metal.", "r²SCAN can give a metal moments that are too large, or that the real one lacks, and can choose the wrong order."], "caution": "Some of these results are doubtful; see the notes after them.", "structure": {"cell": {"a": 6.833, "b": 6.727, "c": 6.734, "beta": 95.79}, "sites": [["Ag", "2a", 0, 0, 0], ["Cu", "4i", 0.5032, 0, 0.747], ["Pd", "2c", 0, 0, 0.5], ["F", "4i", 0.3084, 0, 0.5191], ["F", "4i", 0.3158, 0, 0.0148], ["F", "8j", 0.0076, 0.2191, 0.7323]], "relaxed_in": "r²SCAN", "starting_structure": "a calculated one from the Alexandria database"}, "values": {"has_imaginary_modes": false, "highest_frequency_cm-1": 493, "optical_frequencies_at_gamma_cm-1": [41, 66, 84, 105, 127, 127, 143, 148, 164, 167, 175, 184, 189, 194, 196, 206, 225, 241, 245, 263, 264, 306, 323, 326, 341, 355, 374, 425, 439, 446, 450, 463, 480], "frequencies_at_zone_boundary_cm-1": {"q = (0, 0, 1/2)": [39, 39, 42, 57, 80, 88, 109, 113, 126, 137, 140, 143, 152, 169, 179, 192, 195, 208, 238, 245, 251, 257, 277, 281, 283, 290, 312, 322, 362, 370, 431, 439, 447, 459, 465, 472], "q = (1, 0, 0)": [50, 56, 60, 72, 77, 95, 97, 113, 126, 132, 132, 136, 146, 168, 171, 198, 199, 211, 221, 222, 236, 243, 283, 292, 302, 311, 326, 331, 340, 372, 418, 439, 447, 453, 466, 480], "q = (1, 0, 1/2)": [50, 57, 77, 80, 82, 100, 106, 110, 117, 126, 130, 136, 137, 150, 163, 185, 190, 202, 241, 260, 266, 272, 274, 289, 294, 294, 310, 320, 321, 362, 426, 437, 458, 460, 464, 472], "q = (1/2, 1/2, 0)": [65, 66, 69, 84, 94, 100, 108, 117, 122, 127, 134, 149, 158, 160, 163, 177, 189, 208, 212, 231, 231, 241, 256, 262, 266, 300, 310, 325, 363, 391, 398, 410, 471, 483, 484, 489], "q = (1/2, 1/2, 1/2)": [66, 67, 78, 84, 90, 101, 102, 109, 121, 125, 147, 162, 168, 170, 173, 181, 191, 198, 216, 217, 244, 246, 251, 260, 285, 288, 304, 326, 339, 359, 413, 436, 465, 481, 484, 489]}, "dispersion_cm-1": {"(ζ, 0, 0)": {"ζ = 0": [0, 0, 0, 41, 66, 84, 105, 127, 127, 143, 148, 164, 167, 175, 184, 189, 194, 196, 206, 225, 241, 245, 263, 264, 306, 323, 326, 341, 355, 374, 425, 439, 446, 450, 463, 480], "ζ = 1/2*": [40, 46, 65, 81, 83, 104, 114, 119, 130, 136, 137, 146, 155, 164, 174, 175, 184, 195, 214, 229, 234, 236, 242, 276, 280, 303, 326, 326, 362, 379, 402, 443, 450, 473, 483, 492], "ζ = 1": [50, 56, 60, 72, 77, 95, 97, 113, 126, 132, 132, 136, 146, 168, 171, 198, 199, 211, 221, 222, 236, 243, 283, 292, 302, 311, 326, 331, 340, 372, 418, 439, 447, 453, 466, 480]}, "(0, ζ, 0)": {"ζ = 0": [0, 0, 0, 41, 66, 84, 105, 127, 127, 143, 148, 164, 167, 175, 184, 189, 194, 196, 206, 225, 241, 245, 263, 264, 306, 323, 326, 341, 355, 374, 425, 439, 446, 450, 463, 480], "ζ = 1/2*": [-8, 56, 62, 75, 92, 94, 98, 109, 120, 122, 141, 154, 159, 173, 177, 181, 200, 213, 216, 226, 240, 253, 263, 286, 301, 306, 325, 342, 342, 345, 417, 428, 441, 454, 480, 492], "ζ = 1": [50, 56, 60, 72, 77, 95, 97, 113, 126, 132, 132, 136, 146, 168, 171, 198, 199, 211, 221, 222, 236, 243, 283, 292, 302, 311, 326, 331, 340, 372, 418, 439, 447, 453, 466, 480]}, "(0, 0, ζ)": {"ζ = 0": [0, 0, 0, 41, 66, 84, 105, 127, 127, 143, 148, 164, 167, 175, 184, 189, 194, 196, 206, 225, 241, 245, 263, 264, 306, 323, 326, 341, 355, 374, 425, 439, 446, 450, 463, 480], "ζ = 1/4*": [21, 21, 52, 57, 59, 73, 112, 128, 132, 133, 138, 154, 161, 174, 183, 190, 193, 200, 224, 232, 249, 251, 262, 268, 299, 310, 322, 331, 358, 372, 428, 439, 449, 452, 464, 477], "ζ = 1/2": [39, 39, 42, 57, 80, 88, 109, 113, 126, 137, 140, 143, 152, 169, 179, 192, 195, 208, 238, 245, 251, 257, 277, 281, 283, 290, 312, 322, 362, 370, 431, 439, 447, 459, 465, 472]}}, "density_of_states": {"bin_width_cm-1": 25, "percent_of_modes": [0, 2, 7, 7, 9, 7, 8, 7, 5, 7, 6, 5, 6, 3, 3, 1, 3, 3, 4, 6]}, "mean_frequency_cm-1": 234, "mean_frequency_by_element_cm-1": {"Ag": 127, "Cu": 208, "Pd": 178, "F": 260}, "debye_temperature_of_the_mean_frequency_K": 448, "widest_gap_cm-1": 0, "zero_point_energy_meV_per_atom": 43.5, "vibrational_free_energy_meV_per_atom": {"50 K": 43, "100 K": 40, "200 K": 25, "298 K": 0, "600 K": -116, "1000 K": -328}, "vibrational_entropy_J_per_K_mol_atoms": {"50 K": 2.9, "100 K": 8.8, "200 K": 19.9, "298 K": 28.1, "600 K": 44.4, "1000 K": 56.9}, "isochoric_heat_capacity_J_per_K_mol_atoms": {"50 K": 5.4, "100 K": 12.2, "200 K": 19.3, "298 K": 22.0, "600 K": 24.1, "1000 K": 24.6}, "isochoric_specific_heat_at_298_K_J_per_g_K": 0.534, "mean_on_site_force_constant_N_per_m": {"Ag": 146, "Cu": 225, "Pd": 268, "F": 94}, "rms_displacement_along_one_axis_at_298_K_Å": null, "rms_displacement_along_one_axis_at_0_K_Å": null, "rms_displacement_by_axis_at_298_K_Å": null}, "ground_state": {"method": "r²SCAN", "program": "dft", "energy_above_hull_meV_per_atom": 40, "magnetic_order": "ferrimagnetic", "kind_of_order_is_decided_in_this_method": false}, "notes_on_the_results": {"notes": ["No mode is imaginary at the wavevectors that were calculated. Between them the interpolation dips to 19i cm⁻¹ in a few modes, which is probably its own error. Calculated directly at q = (0, 2/5, 0), where it gave 18i, the lowest mode is 27 cm⁻¹.", "The zone's boundary is listed only where a wave doubles the cell. The softest mode there has 38% of its kinetic energy on F, 35% on Pd and 27% on Cu, and moves the atoms mostly along b.", "The spectrum has no gap wider than 6 cm⁻¹.", "The displacements are unsettled and may be far off, and the sums at 50 to 200 K are less sure than the rest, since they rest on the longest waves, which the interpolation makes too soft.", "It's calculated as a metal, without LO–TO splitting, so if the real crystal has a gap, the top of each band of modes may be too low.", "The dispersion's lines are in the reciprocal axes of the conventional cell, and run from Γ up to the wave that doubles the primitive cell. A point with * is interpolated, which is least sure for the lowest branches, and can make a real mode imaginary. On a superlattice under 10 Å across, a low mode with * can be off by half or more, as one was in our test of HfVGe. Here the interpolation may well make the lowest modes too soft.", "The remaining notes are on the crystal's structure and ground state.", "The magnetic order is undecided, since the runs disagree on how the lowest states rank.", "The ground state's Fermi level lies about 0.4 eV below a gap of about 0.6 eV, with 1 hole between them for every 12 atoms."]}, "run_times": {"this_property": ["r²SCAN single point, 124 runs (spin-polarised): from 22 s (12 atoms, 480 k-points) to 6.1 min (60 atoms, 96 k-points) on 16 vCPUs, summing to 4.7 h.", "phonopy, phonon spectrum and thermal properties from given force constants (12 atoms): 2 s on 4 vCPUs (AMD EPYC).", "phonopy, phonon density of states from given force constants (12 atoms): 2 s on 4 vCPUs (AMD EPYC).", "phonopy, phonon dispersion from given force constants (12 atoms): 1 s on 4 vCPUs (AMD EPYC).", "Together these used 75 vCPU-hours."]}}